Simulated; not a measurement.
{"formula": "Ca2Ni3Sn", "space_group": "R-3m", "property": "optical response and colour of a metal", "method": {"name": "r²SCAN", "program": "dft", "known_error": "In our tests on 21 metals, its reflectance near 633 nm missed the measured one by 4 percentage points in the median, but by 19 to 28 in copper, TiN and AuAl₂, and in an earlier test by 38 in VN."}, "notes": ["The spectrum is that of independent particles, without local fields or spin–orbit coupling. The free electrons' damping isn't calculated, but taken as 0.1 eV. The transitions between bands are smeared by 0.1 eV, and their lifetimes, which would smooth peaks and dips, are left out.", "A reflectance is a flat surface's at normal incidence, and the colour is that of its mirror reflection in daylight. They and ε are means over polarisations. The film is free-standing and has that mean ε, and the sunlight is AM1.5G. The sphere is far smaller than the wavelength, and a value for a range is a mean over photon energy. The dip is the lowest clear local minimum from 390 to 750 nm, and its place is only rough.", "The lowest plasmon is taken as the first energy at which ε₁ rises through zero with an ε₂ under 2, or under 5 if that zero is sharp. The strongest peak of energy loss can lie far higher. Over 8 eV ε₁ often grazes zero, so the plasmon can be many eV wide, and another zero could have counted. Its energy hasn't been tested against measurement."], "values": {"unscreened_plasma_energy_of_free_electrons_eV": 4.08, "least_unscreened_plasma_energy_over_polarisations_eV": 3.32, "polarisation_of_plasmon_and_onset": "along c", "lowest_plasmon_eV": 13.04, "interband_onset_eV": null, "reflectance_percent": {"450 nm": 38, "550 nm": 51, "633 nm": 59, "650 nm": 60}, "permittivity_at_633_nm": {"ε1": -6.2, "ε2": 10}, "dip_in_reflectance": {"wavelength_nm": 440, "reflectance_percent": 37}, "interband_ε2": {"0.5 eV": 98, "0.75 eV": 65, "1 eV": 34, "1.25 eV": 24, "1.5 eV": 15, "2 eV": 9.6, "3 eV": 9.2, "5 eV": 4.7}, "plasmonic_quality_−ε1/ε2_at_633_nm": 0.62, "colour_CIELAB": {"L*": 77, "a*": 1, "b*": 13, "C*": 13}, "sunlight_absorbed_by_an_opaque_piece_percent": 37, "daylight_through_a_10_nm_film_percent": 42, "width_of_hyperbolic_range_eV": 0.0, "absorption_of_a_small_sphere_in_water_um2_per_um3": {"400 to 700 nm": 27, "700 to 1350 nm": 5.2}, "mean_interband_ε2_from_800_to_2500_nm": 45}, "structure": {"cell": {"a": 5.401, "c": 12.542}, "sites": [["Ca", "6c", 0, 0, 0.3766], ["Ni", "9d", 0.5, 0, 0.5], ["Sn", "3a", 0, 0, 0]], "relaxed_in": "r²SCAN", "starting_structure": "a calculated one from the Alexandria database"}, "ground_state": {"method": "r²SCAN", "program": "dft", "energy_above_hull_meV_per_atom": 136, "magnetic_order": "none"}, "notes_on_the_results": {"notes": ["The free electrons' plasma energy is 4.08 eV (3.3 across c and 5.3 along c). The plasmon is given for light polarised along c, where the crystal conducts best. With the transitions between bands, the lowest plasmon lies at 13.04 eV, where that polarisation's ε₁ rises through zero and ε₂, with the free electrons' part, is 0.92.", "Up to 8 eV, the mean ε₂ of the transitions between bands has a local peak of 100 at 0.5 eV. For light polarised along c, the ε₂ of the transitions between bands is already over 1 at 0.3 eV, the lowest energy that is looked at, so no onset is given. A clear window, in which it stays under 1 just above the plasmon, is looked for only where the plasmon lies under 5 eV.", "At 633 nm, depending on the polarisation, it reflects 56% across c and 64% along c, a contrast of 9 points by the unrounded values.", "Between 0.5 and 5 eV, a small sphere of it in water absorbs with its most prominent peak at 2.64 eV, where its cross-section for each volume is 34 μm² per μm³ and ε is −2.6 + 7.4i for the polarisation that absorbs most. By 5 eV that cross-section has risen further, to 92. The sphere's plasmon needs ε₁ near −3.5 and a small ε₂.", "From 6.66 eV to 7.54 eV, ε₁ is negative for one polarisation and positive for another, and that is the widest of several such stretches. But to count as hyperbolic it has to be larger in size than ε₂ in both, and no such range is 0.05 eV wide. Within that stretch it comes nearest at 6.96 eV, where ε is 0.76 + 3.7i across c and −0.68 + 3.4i along c."]}, "run_times": {"this_property": ["r²SCAN single point with independent-particle optics (6 atoms, 676 k-points, 338-point k-mesh for the optics, 102 bands, k·p interpolation between the k-points): 70 s on 4 vCPUs (AMD EPYC)."]}}